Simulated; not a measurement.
{"title": "A matched pair for the selective deposition of Ru: Ru(tmm)(CO)₃, with BuSH as the inhibitor, on Mo(110) and on SiO₂", "precursor": "Ru(tmm)(CO)₃ [tricarbonyl(trimethylenemethane)ruthenium]", "inhibitor": "BuSH [butanethiol]", "co-reactant": "H₂ [hydrogen]", "series": ["Selective deposition: Ru(tmm)(CO)₃ [tricarbonyl(trimethylenemethane)ruthenium], after BuSH [butanethiol], on two surfaces. The first is each member in turn, and the second is amorphous SiO₂ with 4.1 OH per nm²", "Selective deposition: each precursor, after BuSH [butanethiol], on two surfaces. The first is bare Mo(110), and the second is amorphous SiO₂ with 4.1 OH per nm²", "Selective deposition: Ru(tmm)(CO)₃ [tricarbonyl(trimethylenemethane)ruthenium], after each inhibitor, on two surfaces. The first is bare Mo(110), and the second is amorphous SiO₂ with 4.1 OH per nm²"], "method": "Plane-wave PAW DFT, on periodic slabs. Learned potentials quenched any glass and proposed the poses and paths, and r²SCAN+rVV10 refined the lowest, so it gives the structures, bond lengths and charges. The other functionals' energies are single points on those structures, with hybrids only where the slab has a gap. A lower pose or path may exist, and only a few sorts of first reaction were searched. On a layer those were up to three sorts at what is left of the surface, and one attack on the inhibitor.", "known_errors": "Such calculations failed our test of whether they predict a measured selectivity. A kinetic rule, which we fixed beforehand, turned their energies into a call of growth on one surface, on the other, or with no selectivity. It was right for 22 of 50 published cases (44%), where always saying “no selectivity” is right for 25. Of the 25 selective cases it got 6 and had 3 backwards, and it called 9 of the other 25 selective. Where all the functionals agreed it was right for 19 of 38. On 24 further cases it got 11, as does that same guess. This tests the slabs, the energies and that rule together, and says nothing of any one energy's accuracy. The simpler comparisons of rates that are given here weren't tested themselves, and neither they nor the methods' agreement should be read as a forecast of whether or where a film grows. Each surface is one small, ideal patch, which is taken to stay as it is. A rate is that of the most reactive site that was found, however scarce, so a face with few such sites can seem as reactive as one with many. Steps, grain boundaries, dirt, later reactions, the precursor's decomposition in the gas and the growth of nuclei are left out, so a ratio of first steps' rates isn't a film's selectivity. This method's transition states missed our check against measurements: r²SCAN+rVV10 put 18 of 19, mostly of small molecules on silicon and metals, lower against the gas than experiments do, and was off by 0.38 eV on average (76% of their mean size, or 3.7 decades in a rate at 250 °C), and rev-vdW-DF2 by 0.30 eV (59%). A second check judged r²SCAN+rVV10's mean errors by pass marks that we fixed beforehand. Its measurements are mostly of small molecules, and its desorptions mostly of weakly bound ones, near 200 K. The 55 free-energy barriers to desorption from metals were 22% off, mostly too high, which passes, but is no better than guessing one value for all (rev-vdW-DF2 was 30% off, mostly too low, and misses). Without Au and Ag r²SCAN+rVV10's error is 32%, which would miss. The 31 on bare oxides and graphite were 18% off, which passes (rev-vdW-DF2 was 29% off, and misses). The 20 prefactors of desorption were 1.5 decades off, mostly too high, which only just passes, but is no better than guessing one value for all. The 16 free-energy barriers to a first reaction on metals were 26% off, mostly too low, which misses (rev-vdW-DF2 was 26% off, mostly too low, and misses). The 14 free-energy barriers to a layer's decomposition on metals were 51% off, mostly too high, which misses, and is no better than guessing one value for all (rev-vdW-DF2 was 50% off, and misses). The worst was four times too high, in a perfect layer that left its fragments no free site, and 3 more layers gave no value. The 10 chances that a precursor reacts at a collision were 4.2 decades off, too high in 8, which misses, and is no better than guessing one value for all (rev-vdW-DF2 was 4.0 decades off, too high in 8, and misses). About half of those references are our estimates from the dose that saturates a face, whereas the calculation is for its best site. The 12 chances that H₂ or CH₄ reacts at a collision with a metal were 1.6 decades off, too high in 12, which passes (rev-vdW-DF2 was 1.0 decades off, too high in 10, and passes). The 43 full layers' densities were 27% off, which misses. On metals the outcome was right for 42 of 43 molecules that react on heating, and 18 of 27 that leave whole, which misses. Another 5 of its slowest cases hadn't ended. No rate was checked for a precursor of Mo, Ru or Hf, on a native oxide, or for any precursor on a layer. The SiO₂ slab isn't in its lowest form. The values here count from the slab as it was prepared, unless they say otherwise.", "definitions": "Energies are electronic ones, in eV, with no zero-point term. A binding energy, a top and a reaction energy count from the surface and the molecule apart, and are negative where they lie lower. A reaction's top is its highest saddle, or what stands in for one, and its products may lie higher still. Its barrier is that top above the whole molecule's bound state, as it's given. No barrier was searched between that state and the gas or a path's start, so the desorption barrier is taken as the binding's size. A reaction's values are those of the site where its path was followed, and its product may lie lower at another. A table of the fastest reaction's rates takes each method's own fastest at each temperature. But on a layer each reaction's way in from the gas was followed too, and gives the top where it's the harder step. A layer's loss counts from the intact layer, with any co-reactant apart. It's that of one of the better-held molecules, so a weaker one may go sooner, and the last ones later. A method that has no value for it is given r²SCAN+rVV10's in the fates. Those and the uptakes are a freshly dosed layer's, before any co-reactant. A star marks what is bound to the surface, and ·H a molecule or ligand that has taken up a hydrogen.", "rates": {"about": "Rates are by transition-state theory, from each named method's energies on r²SCAN+rVV10's structures, with a value for each temperature. The spread is the range of the methods' logarithms. rev-vdW-DF2 and optB88-vdW are close kin, so their agreement shows little. Gases are ideal, with their translation, rigid rotation, symmetry number and spin. Calculated vibrations are r²SCAN+rVV10's harmonic ones, of the whole molecule and of the surface's light atoms that it engages. A small imaginary one counts as real, and any under 50 cm⁻¹ is raised to that. Estimated vibrations come from a rule of ours, which turns a gas's rigid motions into soft vibrations and is fitted to calculated ones, so their prefactors are only typical ones. On 919 calculated states, most of them outside that fit, it misses the free energy's thermal part by 12% on average (about 13-fold in a rate at 280 °C), and by far more with bulky ligands, so it's shifted to match a like calculated state where there is one. For a bulky precursor that is bonded or reacting on an insulator's layer, that shift instead comes from fits of ours to how tightly its structure is held, made on about 4,000 calculated states. With each face left out in turn, they miss those states' thermal part by 5% on average (about threefold in a rate at 250 °C). They're less sure in the most crowded states, and at a top that is no saddle. On a conductor's layer the same fits are used, and are less sure, since they were made on insulators. They're corrected there by half of their mean miss on the clean face, for that precursor or else for others. Every site is taken to cover 0.2 nm², to match the calculated one, to ignore its neighbours and to trap each molecule that strikes it while it's empty. Desorption follows from that by detailed balance. “At once” marks a constant over kT/h, about 10¹³ s⁻¹, where this theory fails and no spread is given. A reaction's rate is how fast an unreacted site is converted for good, if that were its only reaction. A product can fall back until its by-product leaves, or until a further step uses it up, which is assumed to take a second. Only the time that a site spends unreacted is counted, so a rate can exceed that step's. A layer's group that leaves as a molecule counts as lost only once it's in the gas. An H atom that splits off an arriving molecule on a metal is assumed not to return. The rate includes the wait for a molecule, so it can't exceed the collisions, and methods that all reach that limit may still differ on the barrier. Tunnelling, other conformers and a weakly bound molecule's free gliding are left out, so the spread isn't the whole error. These are single steps on an ideal face, and not rates of growth.", "celsius": [150, 250, 350], "pressures_Pa": {"precursor": 10, "inhibitor": 100, "co-reactant": 100}}, "surfaces": {"Mo(110)": {"is": "bare Mo(110)", "work_function_eV": {"r²SCAN+rVV10": 4.74}}, "SiO₂": {"is": "amorphous SiO₂ with 4.1 OH per nm²", "note": "This is one patch of 1.5 nm² of one glass, whose sites differ from each other and from other patches'. It has strained small rings, and hollows about 5 Å deep.", "its_form_here": "These are the values of another form of the surface, 0.02 eV below the prepared one in r²SCAN+rVV10, to which it relaxed once a molecule was taken off.", "slab's_band_edges_from_the_vacuum_eV": {"r²SCAN+rVV10": {"highest_filled": -7.92, "lowest_empty": -1.73}, "HSE06-D3(BJ)": {"highest_filled": -8.86, "lowest_empty": -1.55}}}}, "precursor_on_the_clean_surfaces": {"Mo(110)": {"cell": "1.12 nm², 64 atoms before the gas, 3×3 k-points and 540 eV", "doubts": ["Some of these results are doubtful; see the notes after them."], "whole_molecule": {"held_by": "4 bonds between its Ru and the face's Mo, 12 bonds between its C and the face's Mo and 3 bonds between its O and the face's Mo", "shortest_distances_Å": {"its Ru to the face's Mo": 2.58, "its C to the face's Mo": 2.08, "its O to the face's Mo": 2.05}, "its_most_stretched_bond": "Ru–C, by 74%", "bader_charge_of_the_bound_molecule_e": -3.07, "binding_energy_eV": {"r²SCAN+rVV10": -5.73, "rev-vdW-DF2": -5.14, "optB88-vdW": -4.86, "spread": "0.87 eV (15%)"}, "vibrations": "calculated", "desorption": {"log10_prefactor_per_second_at_250_C": 20.3, "log10_rate_constant_per_second": {"r²SCAN+rVV10": [-49.7, -36.3, -27.3], "rev-vdW-DF2": [-42.7, -30.7, -22.5], "optB88-vdW": [-39.4, -27.9, -20.2], "spread": [10.3, 8.4, 7.1]}}}, "fastest_reaction_by_r²SCAN+rVV10_at_250_C": {"equation": "Ru(tmm)(CO)₃ → C₇H₅O₃Ru* + H*, by C–H scission", "sort": "scission of one of its C–H bonds", "lengths_at_its_top_Å": {"C–H, parting": 1.61}, "bader_charge_of_the_gas's_atoms_at_its_end_e": -3.65, "reaction_energy_eV": {"r²SCAN+rVV10": -6.09, "rev-vdW-DF2": -5.43, "optB88-vdW": -5.11, "spread": "0.98 eV (16%)"}, "vibrations": "calculated and estimated", "log10_prefactor_per_second_at_250_C": 13.3}, "other_reactions": [{"equation": "Ru(tmm)(CO)₃ → Ru(tmm)(CO)₂* + CO*", "doubts": ["Some of these results are doubtful; see the notes after them."], "r²SCAN+rVV10": {"reaction_energy_eV": -5.9}, "notes_on_the_results": {"doubts": ["At 250 °C its product mostly falls back.", "Another proposed path, which might be lower, came to nothing in DFT.", "Its reaction energy is that of a lower form of the product, to which no way was calculated."]}}], "notes_on_the_results": {"doubts": ["The bound molecule has a bond far longer than in the gas (Ru–C, by 74%), so it's only loosely called whole. Its binding, and the barriers that count from it, are those of a molecule that has already opened or partly come apart."]}}, "SiO₂": {"cell": "1.45 nm², 101 atoms before the gas, 1×1 k-points and 540 eV", "whole_molecule": {"held_by": "1 hydrogen bond between its O and the face's H", "shortest_distances_Å": {"its O to the face's H": 2.04}, "bader_charge_of_the_bound_molecule_e": 0.04, "binding_energy_eV": {"r²SCAN+rVV10": -0.86, "rev-vdW-DF2": -0.73, "optB88-vdW": -1.06, "HSE06-D3(BJ)": -0.93, "ωB97M-V": -0.89, "spread": "0.33 eV (38%)"}, "vibrations": "calculated", "desorption": {"log10_prefactor_per_second_at_250_C": 17.6, "log10_rate_constant_per_second": {"r²SCAN+rVV10": [8.8, 10.5, 11.6], "rev-vdW-DF2": [10.3, 11.7, 12.7], "optB88-vdW": [6.3, 8.5, 9.9], "HSE06-D3(BJ)": [7.9, 9.8, 11.0], "ωB97M-V": [8.4, 10.2, 11.4], "spread": [4.0, 3.2, 2.8]}}}, "fastest_reaction_by_r²SCAN+rVV10_at_250_C": {"equation": "O–H* + Ru(tmm)(CO)₃ → O–Ru(CO)₃(tmm·H)*", "doubts": ["Some of these results are doubtful; see the notes after them."], "sort": "addition of the face's O–H to its tmm ligand and its Ru", "lengths_at_its_top_Å": {"O–H, parting": 1.51, "H–C, forming": 1.3, "Ru–O, forming": 3.41}, "bader_charge_of_the_gas's_atoms_at_its_end_e": 0.73, "reaction_energy_eV": {"r²SCAN+rVV10": -1.23, "rev-vdW-DF2": -1.05, "optB88-vdW": -1.39, "HSE06-D3(BJ)": -1.19, "ωB97M-V": -1.33, "spread": "0.34 eV (28%)"}, "vibrations": "calculated", "log10_prefactor_per_second_at_250_C": 12.0, "notes_on_the_results": {"doubts": ["By r²SCAN+rVV10 at 250 °C its product mostly falls back, so its rate rests on the assumed further step, and would be higher if that is quicker.", "Its reaction energy is that of a lower form of the product, to which no way was calculated."]}}, "other_reactions": [{"equation": "Ru(tmm)(CO)₃ → Ru(tmm)(CO)₂* + CO", "doubts": ["Some of these results are doubtful; see the notes after them."], "r²SCAN+rVV10": {"reaction_energy_with_the_by_product_in_the_gas_eV": 0.93}, "notes_on_the_results": {"doubts": ["Its saddle is very loose, or another motion's."]}}]}}, "inhibitor_on_the_clean_surfaces": {"Mo(110)": {"cell": "1.12 nm², 64 atoms before the gas, 3×3 k-points and 510 eV", "whole_molecule": {"held_by": "2 bonds between its S and the face's Mo", "shortest_distances_Å": {"its S to the face's Mo": 2.42}, "bader_charge_of_the_bound_molecule_e": -0.24, "binding_energy_eV": {"r²SCAN+rVV10": -2.05, "rev-vdW-DF2": -1.85, "optB88-vdW": -1.84, "spread": "0.21 eV (10%)"}, "vibrations": "calculated", "desorption": {"log10_prefactor_per_second_at_250_C": 18.1, "log10_rate_constant_per_second": {"r²SCAN+rVV10": [-5.5, -0.9, 2.1], "rev-vdW-DF2": [-3.1, 1.0, 3.7], "optB88-vdW": [-2.9, 1.1, 3.8], "spread": [2.6, 2.0, 1.7]}}}, "fastest_reaction_by_r²SCAN+rVV10_at_250_C": {"equation": "BuSH → SBu* + H*, by S–H scission", "sort": "scission of its S–H bond", "lengths_at_its_top_Å": {"S–H, parting": 1.41}, "bader_charge_of_the_gas's_atoms_at_its_end_e": -1.1, "vibrations": "calculated", "log10_prefactor_per_second_at_250_C": 12.3}, "other_reactions": [{"equation": "BuSH → C₄H₉S* + H*"}, {"equation": "BuSH → C₄H₉S* + H*, by C–H scission"}]}, "SiO₂": {"cell": "1.45 nm², 101 atoms before the gas, 1×1 k-points and 540 eV", "whole_molecule": {"held_by": "2 hydrogen bonds between its S and the face's H", "shortest_distances_Å": {"its S to the face's H": 2.17}, "bader_charge_of_the_bound_molecule_e": 0.09, "binding_energy_eV": {"r²SCAN+rVV10": -0.94, "rev-vdW-DF2": -0.9, "optB88-vdW": -1.14, "HSE06-D3(BJ)": -1.03, "ωB97M-V": -0.94, "spread": "0.24 eV (26%)"}, "vibrations": "calculated", "desorption": {"log10_prefactor_per_second_at_250_C": 17.4, "log10_rate_constant_per_second": {"r²SCAN+rVV10": [7.6, 9.5, 10.8], "rev-vdW-DF2": [8.1, 9.9, 11.1], "optB88-vdW": [5.2, 7.5, 9.1], "HSE06-D3(BJ)": [6.5, 8.6, 10.0], "ωB97M-V": [7.6, 9.5, 10.8], "spread": [2.9, 2.4, 2.0]}}}, "fastest_reaction_by_r²SCAN+rVV10_at_250_C": {"equation": "OH* + BuSH → SBu* + H₂O", "sort": "condensation of its S–H with the face's O–H group", "lengths_at_its_top_Å": {"S–H, parting": 1.68, "Si–O, parting": 1.74, "H–O, forming": 1.16, "Si–S, forming": 2.47}, "desorption_barrier_of_the_by_product_eV": {"r²SCAN+rVV10": 0.2, "rev-vdW-DF2": 0.06, "optB88-vdW": 0.13, "HSE06-D3(BJ)": 0.06, "ωB97M-V": 0.17, "spread": "0.14 eV (70%)"}, "vibrations": "calculated", "log10_prefactor_per_second_at_250_C": 11.9}, "other_reactions": [{"equation": "BuSH → SBu* + H*, by S–H scission, opening one of the face's Si–O bonds", "notes_on_the_results": {"doubts": ["At 250 °C its product mostly falls back.", "A path with a saddle 0.12 eV lower was passed over, for its poorer product or its other stages."]}}]}}, "inhibitor_layers": {"Mo(110)": {"form": "a layer of C₄H₉S from BuSH, held by S–Mo bonds (BuSH → C₄H₉S* + ½ H₂)", "molecules_in_the_cell": 9, "molecules_per_nm2": 5.9, "height_Å": 7.8, "bonds_to_the_face": {"S–Mo": {"for_each_molecule": 3.0, "mean_Å": 2.52}}, "share_of_the_face_hidden_from_above": 1.0, "widest_opening_from_above_Å": 0.0, "widest_opening_with_one_missing_Å": 0.5, "energy_of_adding_the_first_eV": {"r²SCAN+rVV10": -3.02, "rev-vdW-DF2": -2.81, "optB88-vdW": -2.8, "spread": "0.22 eV (7%)"}, "loss_by_heat": {"equation": "C₄H₉S* → C₄H₉* + S*", "doubts": ["Some of these results are doubtful; see the notes after them."], "reaction_energy_eV": {"r²SCAN+rVV10": -0.21, "rev-vdW-DF2": -0.24, "optB88-vdW": -0.14, "spread": "0.10 eV (48%)"}, "vibrations": "calculated and estimated", "notes_on_the_results": {"doubts": ["By r²SCAN+rVV10 at 250 °C its product mostly falls back, so its rate of crossing is an upper limit on its decomposing by this path.", "In C₄H₉S* → C₄H₉* + S* nothing was followed to the gas. Its products were reached by no joined path, and may still lie far above their lowest places. So the molecule may decompose nearly as fast as it crosses that top.", "Its reaction energy is that of a lower form of the product, to which no way was calculated.", "The layer is crowded, in that its weakest molecule gains 0.7 eV less than a lone one in r²SCAN+rVV10. Any one molecule's loss can relieve that, so a fast loss may only thin the layer."]}}, "loss_by_H₂": {"equation": "C₄H₉S* + H₂ → BuSH + H*", "doubts": ["Some of these results are doubtful; see the notes after them."], "reaction_energy_with_the_by_product_in_the_gas_eV": {"r²SCAN+rVV10": 1.88, "rev-vdW-DF2": 1.78, "optB88-vdW": 2.0, "spread": "0.22 eV (12%)"}, "vibrations": "calculated", "log10_rate_per_molecule_per_second": {"r²SCAN+rVV10": [-17.1, -10.2, -5.9], "rev-vdW-DF2": [-13.7, -7.8, -4.8], "optB88-vdW": [-15.5, -9.7, -6.6], "spread": [3.4, 2.4, 1.8]}, "notes_on_the_results": {"doubts": ["Its path passes through a minimum at -1.18 eV in r²SCAN+rVV10, and its rate includes the wait there, with another state's vibrations standing in for that minimum's.", "Its saddle is that of one stage of the reaction, and wasn't joined to the reactants and the product, so a higher one may lie on the way.", "The saddle relaxes back to a split H₂, whose energy is known only in r²SCAN+rVV10. The other methods' rates shift that by their median difference in 35 like losses on this face.", "This is of H₂'s binding. No bound state of the whole molecule was found.", "The layer is crowded, in that its weakest molecule gains 0.7 eV less than a lone one in r²SCAN+rVV10. Any one molecule's loss can relieve that, so a fast loss may only thin the layer."]}}}, "SiO₂": {"form": "a layer of C₄H₉S from BuSH, held by S–Si bonds, in place of some of the face's OH (BuSH + OH* → C₄H₉S* + H₂O)", "molecules_in_the_cell": 5, "molecules_per_nm2": 3.4, "height_Å": 3.5, "bonds_to_the_face": {"S–Si": {"for_each_molecule": 1.0, "mean_Å": 2.11}}, "share_of_the_face_hidden_from_above": 0.94, "widest_opening_from_above_Å": 1.6, "widest_opening_with_one_missing_Å": 2.4, "face's_protons_left_in_the_cell": {"O–H": 1}, "energy_of_adding_the_first_eV": {"r²SCAN+rVV10": 0.24, "rev-vdW-DF2": 0.19, "optB88-vdW": 0.06, "HSE06-D3(BJ)": 0.06, "ωB97M-V": 0.2, "spread": "0.18 eV (75%)"}, "notes_on_the_results": {"doubts": ["By r²SCAN+rVV10 this form wouldn't be taken up in 100 s at 100 Pa and then stay for a second, between 100 and 300 °C, so the layer may not form.", "At 200 °C, with the inhibitor at 100 Pa and what it gives off at 0.1 Pa, this layer's free energy is about 1.7 eV a cell above that of the clean face, by r²SCAN+rVV10 and a lone molecule's thermal terms. So it would fill only with more of the inhibitor, or less of that gas."]}}}, "precursor_on_a_full_layer": {"Mo(110)": {"note": "These take the layer as given, though r²SCAN+rVV10 doesn't show it to stay at 150 or 250 or 350 °C.", "cell": "1.54 nm², with 214 atoms in the slab and its layer, 2×2 k-points and a cutoff of 540 eV", "whole_molecule": {"held_by": "no bond or hydrogen bond, going by distances", "shortest_distances_Å": {"its O to an inhibitor's H": 2.59}, "height_of_its_Ru_above_the_undisturbed_layer's_highest_heavy_atom_Å": 3.7, "bader_charge_of_the_bound_molecule_e": -0.01, "binding_energy_eV": {"r²SCAN+rVV10": -0.38, "rev-vdW-DF2": -0.3, "optB88-vdW": -0.48, "spread": "0.18 eV (47%)"}, "vibrations": "estimated", "desorption": {"log10_rate_constant_per_second": {"r²SCAN+rVV10": ["at once", "at once", "at once"], "rev-vdW-DF2": ["at once", "at once", "at once"], "optB88-vdW": ["at once", "at once", "at once"]}}}}, "SiO₂": "It wasn't calculated, since this layer isn't shown to stay at any of these temperatures, by any of the methods."}, "precursor_on_a_layer_with_one_molecule_missing": {"Mo(110)": {"note": "These take the layer as given, though r²SCAN+rVV10 doesn't show it to stay at 150 or 250 or 350 °C.", "cell": "1.54 nm², with 200 atoms in the slab and its layer, 2×2 k-points and a cutoff of 540 eV", "not_searched": ["The products of scission of its Ru–CO bond didn't keep their bonds as DFT relaxed them."], "whole_molecule": {"held_by": "no bond or hydrogen bond, going by distances", "shortest_distances_Å": {"its O to an inhibitor's H": 2.57}, "height_of_its_Ru_above_the_undisturbed_layer's_highest_heavy_atom_Å": 3.2, "bader_charge_of_the_bound_molecule_e": -0.01, "binding_energy_eV": {"r²SCAN+rVV10": -0.34, "rev-vdW-DF2": -0.34, "optB88-vdW": -0.56, "spread": "0.22 eV (65%)"}, "vibrations": "estimated", "desorption": {"log10_rate_constant_per_second": {"r²SCAN+rVV10": ["at once", "at once", "at once"], "rev-vdW-DF2": ["at once", "at once", "at once"], "optB88-vdW": [12.3, "at once", "at once"]}}}, "fastest_reaction_by_r²SCAN+rVV10_at_250_C": {"equation": "Ru(tmm)(CO)₃ → C₇H₅O₃Ru* + H*, by C–H scission", "doubts": ["Some of these results are doubtful; see the notes after them."], "sort": "scission of one of its C–H bonds", "lengths_at_its_top_Å": {"C–H, parting": 1.55}, "reaction_energy_eV": {"r²SCAN+rVV10": -0.31, "rev-vdW-DF2": 0.05, "optB88-vdW": -0.04, "spread": "0.36 eV (116%)"}, "vibrations": "estimated", "log10_prefactor_per_second_at_250_C": 10.9, "notes_on_the_results": {"doubts": ["By r²SCAN+rVV10 at 250 °C its H could return within a second, so its rate holds only if that H is carried off.", "Its saddle wasn't followed down to the reactants and the products."]}}}, "SiO₂": "It wasn't calculated, since this layer isn't shown to stay at any of these temperatures, by any of the methods."}, "comparison": {"about": "These are calculated steps on ideal slabs, and no forecast of whether or where a film grows, even where the methods agree. A rule that we built on such steps called 22 of 50 published cases of selective deposition rightly (44%), where always saying “no selectivity” gets 25. What follows comes from the same states as the rates above. The precursor's uptake is how often an empty site gains it for at least a second. Where the bound molecule stays that long, every collision is assumed to count, less any that a calculated saddle before that state turns back. Otherwise it's the collisions times the chance of its likeliest reaction that leaves its central atom there. It has a range where a product can fall back or carry that atom off, or where the whole molecule, if it ignored its neighbours, would fill most sites but leaves within a second, as the further step that uses that state up takes a second or no time. Where r²SCAN+rVV10 has a by-product leave within that second, its calculated exit is the further step, and gives no range. By our own criterion the inhibitor stays where a lone molecule takes the layer's form within 100 s at 100 Pa, and then can't return to the gas within a second. A form that loses an H to a metal, or an acidic one to a bare metallic nitride's N or a metal's adsorbed O (whose hop to the metal is assumed), stays instead unless it's over 0.2 eV uphill in free energy, with that H adsorbed or gone as H₂ at 0.1 Pa, and always where we lack the H's energy. The layer is then taken to be complete, unless heat removes one of its molecules, or takes one over the top of a scission on a metal (other than a β hydrogen's), within a second, which may only thin it, and the precursor then has no rate. Nor has it where a form that wouldn't last crosses such a top, or loses one of two fragments other than H, sooner than it returns to the gas. Otherwise, where no form stays the surface is taken to be clean, though a few molecules may still break there, and where only another form does, whose layer wasn't calculated, the precursor has no rate. A layer is full by our own cut-off on what a further molecule gains, and a missing molecule's site is as it was before the inhibitor came. Further bonds, cross-links and reactions of a molecule's leftover ligands are left out, and only a few sorts of loss were searched. A form that has given off a by-product is assumed not to return, though on a hydroxylated oxide it might, by taking a neighbouring OH's proton.", "the_inhibitor's_fate": {"Mo(110)": {"r²SCAN+rVV10": ["thins or decomposes", "thins or decomposes", "thins or decomposes"], "rev-vdW-DF2": ["thins or decomposes", "thins or decomposes", "thins or decomposes"], "optB88-vdW": ["thins or decomposes", "thins or decomposes", "thins or decomposes"]}, "SiO₂": {"r²SCAN+rVV10": ["reacts too slowly to stay", "reacts too slowly to stay", "reacts too slowly to stay"], "rev-vdW-DF2": ["reacts too slowly to stay", "reacts too slowly to stay", "reacts too slowly to stay"], "optB88-vdW": ["reacts too slowly to stay", "reacts too slowly to stay", "reacts too slowly to stay"], "HSE06-D3(BJ)": ["reacts too slowly to stay", "reacts too slowly to stay", "reacts too slowly to stay"], "ωB97M-V": ["reacts too slowly to stay", "reacts too slowly to stay", "reacts too slowly to stay"]}}, "log10_of_the_precursor's_uptake_on_Mo(110)_over_that_on_SiO₂": {"without the inhibitor": {"r²SCAN+rVV10": [7.6, 8.0, "7.0 to 9.6"], "rev-vdW-DF2": [8.5, "7.9 to 9.6", "7.5 to 11.0"], "optB88-vdW": [4.5, "4.7 to 6.4", "4.8 to 8.3"], "spread": [4.0, 3.3, 2.7]}}, "at_250_C": {"without the inhibitor": "By r²SCAN+rVV10, on Mo(110) the precursor binds by 5.7 eV and stays, and is assumed to be taken up at every collision, which is an upper limit, as any barrier on its way in is left out. On Mo(110) its bound state already has a bond far longer than in the gas, and so is partly reacted. On SiO₂ the precursor is taken up by reacting (O–H* + Ru(tmm)(CO)₃ → O–Ru(CO)₃(tmm·H)*), at about 10^-4 s⁻¹. Its calculated uptake is at least tenfold faster on Mo(110) by all 3 methods."}}, "run_times": {"about": "Measured hours of all the calculations that this pair draws on, most of which other records share. A card is a GPU.", "programs": ["dft", "dft", "PET-MAD-S 1.6.0", "simple-dftd3 1.7"], "r²SCAN+rVV10": {"core_hours": 1919.63}, "rev-vdW-DF2": {"core_hours": 224.38}, "optB88-vdW": {"core_hours": 233.03}, "HSE06-D3(BJ)": {"core_hours": 1.42, "card_hours": 0.14}, "ωB97M-V": {"core_hours": 5.22, "card_hours": 0.27}, "searches, and other runs": {"core_hours": 775.02, "card_hours": 0.29}}}